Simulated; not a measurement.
{"material": "amorphous SiO₂/largely crystalline HfO₂ with an oxide layer of 75% Pb and 25% Sm", "family": "dipole layers between amorphous silica and largely crystalline hafnia", "design": {"dopant": "Pb", "codopant": "Sm", "share": 25}, "added_cations_1e14_per_cm2": {"Pb": 5.44, "Sm": 1.81}, "method": "Learned potentials made this structure. NEP89 quenched the two films, and PET-MAD relaxed them, and then, with every mass set to 25 u, melted the middle of the stack at 5000 K, held it at 3200 K for 4.5 ps, cooled it to 1400 K in 9 ps and then to 100 K, and relaxed it. r²SCAN in our DFT code at 500 eV (PAW, Γ point, dipole correction) then relaxed it for up to 12 steps, towards 0.12 eV/Å. Atoms tagged 0 stayed where the potentials put them, and those tagged 2 moved as one body. The undoped stacks' and crystalline oxides' values were calculated beforehand in our DFT code, with the same PAW files. A threshold shift is the vacuum step of a blank, which is the same stack with a layer of HfO₂, less this stack's. The learned potential is poor for open 4f shells, so it melted Y in place of Sm, and only the DFT relaxation tells the two apart. There Sm is trivalent, with its 4f electrons held in the core, so their levels are left out of the gap.", "check_against_measurements": "This method missed its check: for six elements, differences between mean shifts were 0.32 V off, where 0.25 was allowed and predicting no change gives 0.44. That supports a large change's direction, and not its size. The other quantities are unchecked. No measured shift was compared for Pb. No measured shift was compared for Sm.", "limits": "There is no silicon channel, gate metal or fixed charge, and the layer was put at the interface by hand. The potentials have no explicit long-range electrostatics. PET-MAD's energies favour large dipoles more than r²SCAN's do, so it probably exaggerates differences between layers. The slab's free faces can set its gap. The melt's height is fixed by an assumed volume for each oxide, which the added thickness mostly repeats.", "note": "This is one small glass. Its step scatters from glass to glass by 0.6 to 1.2 V, depending on the layer, so only the mean of many is a prediction. A state's shares are as our DFT code divides it among the atoms, and another division would give other shares.", "caution": "Some of these results are doubtful; see the notes after them.", "zero_of_the_shifts": "The blank only adds HfO₂ to HfO₂, which should shift nothing, yet its vacuum step lies 0.26 ± 0.05 V from that of the stack with no layer, for an unknown cause. So the zero of these shifts is unsure by about that much, and those from the blank were mostly more negative than the measured ones.", "threshold_shift_of_all_cells_V": {"mean": -0.701, "standard_error": 0.072, "cells": 126, "mean_from_the_stack_with_no_layer": -0.436}, "r2SCAN": {"vacuum_step_hafnia_less_silica_eV": -0.556, "slab_gap_eV": 2.91, "highest_filled_state_shares": {"Si": 0.0, "O": 0.72, "Hf": 0.03, "Pb": 0.24, "Sm": 0.01}, "lowest_empty_state_shares": {"Si": 0.01, "O": 0.39, "Hf": 0.04, "Pb": 0.55, "Sm": 0.0}, "threshold_shift_V": -1.361, "largest_force_left_eV_per_angstrom": 0.085, "dopants": {"Pb": {"effective_coordination_number": 3.47, "oxygen_bond_angstrom": 2.338, "share_of_its_oxygens_on_Si": 0.24, "share_of_its_oxygens_on_Hf": 0.82}, "Sm": {"effective_coordination_number": 4.92, "oxygen_bond_angstrom": 2.308, "share_of_its_oxygens_on_Si": 0.27, "share_of_its_oxygens_on_Hf": 0.73}}, "Si_O_Si_bridges": 45, "oxygens_on_one_Si": 6, "O_O_bonds": 0}, "structure_from_the_learned_potentials": {"cell_angstrom": [10.5, 10.5, 29.0], "elements": "Si Si O O Si O Si O O O O O Si O O O Si O O O O Si O O Si O O O O O Si O O O O O O Si O O Si O O O Si O O O O O O Si O Si O O O Si O Si Si O Si Si Si Si Si O Si O Si O O O O Hf O Hf O O Hf O O Hf Hf Hf O Hf Hf O Hf O O O O O O O O Hf Hf O O O Hf Hf O Hf O O O O O Hf O O Hf Hf O O O Hf O O O O O Hf O O O Hf Hf O O O O Hf Hf Hf O O O O O O O O Pb O Pb O O Sm Sm Pb Pb O O Pb Pb", "tags": "11101100101010010100111100111001100011101110011100100000011110100000011022212222111112112111122221212221221222112112221111211121112221221121212111111111111111111", "positions_angstrom": [[9.142, 7.001, 11.271], [0.528, 4.589, 11.432], [9.356, 7.702, 9.816], [8.092, 8.083, 7.529], [0.228, 2.858, 8.881], [6.774, 7.524, 14.233], [3.524, 4.917, 7.554], [3.116, 3.634, 6.61], [1.675, 9.515, 13.16], [4.098, 6.416, 5.063], [4.323, 3.294, 11.188], [0.769, 2.7, 5.634], [2.732, 8.838, 12.176], [2.774, 8.664, 6.033], [2.64, 6.227, 7.196], [7.643, 1.345, 9.436], [5.498, 5.743, 5.695], [0.518, 4.161, 9.83], [1.29, 6.825, 5.107], [4.812, 10.078, 5.627], [5.106, 9.511, 10.181], [4.512, 4.677, 10.356], [2.992, 3.319, 15.894], [3.277, 0.928, 10.324], [6.309, 0.128, 5.821], [5.06, 5.32, 7.201], [2.517, 7.249, 12.583], [2.595, 8.988, 10.538], [3.445, 4.667, 9.141], [6.863, 2.955, 7.264], [2.055, 2.389, 6.59], [5.226, 2.043, 9.108], [3.563, 5.333, 14.021], [10.346, 6.828, 7.448], [1.585, 2.335, 8.148], [8.13, 5.674, 8.542], [8.947, 7.988, 12.535], [7.729, 8.576, 13.49], [5.47, 1.043, 11.712], [6.619, 6.899, 5.639], [8.58, 2.09, 10.51], [10.09, 1.799, 9.942], [6.841, 9.416, 12.389], [3.594, 10.123, 8.062], [2.75, 7.057, 5.802], [8.245, 3.675, 10.339], [5.976, 4.806, 9.735], [4.252, 9.3, 12.644], [6.418, 1.572, 5.062], [9.166, 7.465, 5.207], [8.338, 1.676, 12.034], [3.431, 10.082, 6.455], [10.021, 4.987, 5.696], [7.791, 7.989, 5.922], [2.642, 0.963, 6.092], [6.151, 4.342, 5.088], [6.517, 0.387, 7.406], [3.158, 5.732, 12.545], [10.449, 6.118, 11.549], [3.597, 9.961, 9.669], [4.591, 1.841, 10.589], [9.66, 3.036, 7.617], [7.532, 5.046, 9.918], [9.029, 7.041, 8.368], [10.364, 6.546, 5.837], [6.956, 3.012, 5.631], [6.589, 1.735, 8.291], [8.534, 3.008, 5.234], [9.867, 3.431, 6.042], [10.224, 3.681, 12.464], [5.478, 9.911, 11.732], [7.341, 9.453, 5.368], [5.944, 7.351, 23.932], [8.336, 9.1, 21.925], [3.136, 0.35, 23.88], [5.509, 7.07, 18.618], [5.615, 2.101, 22.121], [9.753, 0.347, 22.41], [5.943, 0.351, 23.932], [3.087, 9.102, 21.923], [2.741, 5.428, 19.862], [5.868, 7.146, 16.675], [1.652, 3.771, 19.632], [3.251, 5.35, 16.033], [6.757, 5.68, 15.238], [7.088, 9.1, 23.51], [3.875, 5.528, 18.155], [8.243, 1.956, 19.737], [4.502, 7.351, 22.406], [3.102, 7.517, 15.632], [3.083, 9.133, 19.792], [1.345, 5.579, 16.543], [3.761, 2.08, 18.297], [5.615, 5.6, 22.12], [3.086, 2.102, 21.923], [0.694, 0.347, 23.936], [3.086, 5.604, 21.923], [4.191, 3.908, 20.244], [8.384, 3.852, 23.884], [8.362, 5.757, 19.754], [1.84, 5.598, 23.51], [5.943, 3.852, 23.934], [0.364, 9.099, 22.122], [4.295, 0.358, 20.263], [7.089, 5.6, 23.511], [1.839, 2.098, 23.51], [9.004, 1.642, 14.987], [7.088, 2.1, 23.511], [0.694, 3.849, 23.938], [3.135, 3.85, 23.879], [9.567, 7.407, 20.294], [4.468, 9.05, 18.244], [8.336, 2.102, 21.926], [5.486, 0.642, 18.31], [9.043, 3.828, 20.165], [3.136, 7.351, 23.882], [9.752, 7.348, 22.411], [4.503, 3.852, 22.406], [5.32, 4.616, 16.248], [6.32, 2.415, 19.408], [6.607, 4.441, 13.75], [2.658, 2.012, 19.919], [0.364, 5.599, 22.124], [6.546, 5.226, 18.866], [8.749, 1.731, 17.826], [1.935, 7.346, 19.453], [0.363, 2.099, 22.126], [5.265, 3.724, 18.267], [5.909, 2.233, 17.008], [9.489, 5.798, 18.153], [0.696, 7.348, 23.935], [1.84, 9.097, 23.51], [9.752, 3.848, 22.411], [9.149, 9.409, 17.757], [8.385, 7.351, 23.885], [8.385, 0.349, 23.883], [8.568, 4.915, 15.456], [8.542, 9.187, 19.684], [4.503, 0.352, 22.408], [8.375, 0.289, 16.497], [5.614, 9.101, 22.12], [9.498, 0.39, 20.333], [8.336, 5.603, 21.926], [4.316, 7.291, 20.299], [8.499, 9.557, 14.534], [7.809, 6.085, 11.142], [4.336, 5.856, 11.44], [7.053, 0.023, 19.428], [2.157, 1.383, 16.6], [2.061, 4.731, 11.921], [4.963, 2.483, 14.983], [7.182, 7.617, 19.48], [3.921, 0.359, 15.984], [8.469, 3.398, 13.696], [4.827, 8.884, 15.792], [1.172, 7.71, 14.541], [10.125, 4.044, 16.938], [6.505, 10.213, 16.698], [1.873, 0.203, 19.408], [0.451, 7.454, 17.756], [9.926, 0.477, 13.213]]}, "structure_after_r2SCAN": {"cell_angstrom": [10.5, 10.5, 29.0], "elements": "Si Si O O Si O Si O O O O O Si O O O Si O O O O Si O O Si O O O O O Si O O O O O O Si O O Si O O O Si O O O O O O Si O Si O O O Si O Si Si O Si Si Si Si Si O Si O Si O O O O Hf O Hf O O Hf O O Hf Hf Hf O Hf Hf O Hf O O O O O O O O Hf Hf O O O Hf Hf O Hf O O O O O Hf O O Hf Hf O O O Hf O O O O O Hf O O O Hf Hf O O O O Hf Hf Hf O O O O O O O O Pb O Pb O O Sm Sm Pb Pb O O Pb Pb", "tags": "11101100101010010100111100111001100011101110011100100000011110100000011022212222111112112111122221212221221222112112221111211121112221221121212111111111111111111", "positions_angstrom": [[9.159, 6.992, 11.253], [0.57, 4.574, 11.403], [9.394, 7.683, 9.803], [8.092, 8.083, 7.529], [0.239, 2.877, 8.866], [6.793, 7.675, 14.062], [3.524, 4.917, 7.554], [3.116, 3.634, 6.61], [1.72, 9.68, 13.106], [4.098, 6.416, 5.063], [4.347, 3.374, 11.196], [0.769, 2.7, 5.634], [2.712, 8.937, 12.129], [2.774, 8.664, 6.033], [2.64, 6.227, 7.196], [7.683, 1.328, 9.378], [5.498, 5.743, 5.695], [0.525, 4.193, 9.789], [1.29, 6.825, 5.107], [4.812, 10.078, 5.627], [5.109, 9.606, 10.141], [4.518, 4.731, 10.321], [2.732, 3.517, 15.508], [3.27, 1.02, 10.299], [6.309, 0.128, 5.821], [5.06, 5.32, 7.201], [2.417, 7.356, 12.422], [2.592, 9.085, 10.496], [3.438, 4.637, 9.124], [6.863, 2.955, 7.264], [2.055, 2.389, 6.59], [5.254, 2.078, 9.125], [3.691, 5.59, 13.851], [10.346, 6.828, 7.448], [1.585, 2.335, 8.148], [8.13, 5.674, 8.542], [8.985, 8.042, 12.452], [7.792, 8.714, 13.369], [5.446, 1.105, 11.719], [6.619, 6.899, 5.639], [8.606, 2.054, 10.461], [10.122, 1.805, 9.912], [6.9, 9.51, 12.247], [3.594, 10.123, 8.062], [2.75, 7.057, 5.802], [8.218, 3.652, 10.379], [5.983, 4.817, 9.703], [4.285, 9.32, 12.609], [6.418, 1.572, 5.062], [9.166, 7.465, 5.207], [8.367, 1.575, 11.953], [3.431, 10.082, 6.455], [10.021, 4.987, 5.696], [7.791, 7.989, 5.922], [2.642, 0.963, 6.092], [6.151, 4.342, 5.088], [6.517, 0.387, 7.406], [3.148, 5.897, 12.403], [10.42, 6.067, 11.587], [3.595, 10.048, 9.657], [4.587, 1.916, 10.596], [9.66, 3.036, 7.617], [7.535, 5.036, 9.912], [9.029, 7.041, 8.368], [10.364, 6.546, 5.837], [6.956, 3.012, 5.631], [6.589, 1.735, 8.291], [8.534, 3.008, 5.234], [9.867, 3.431, 6.042], [10.319, 3.567, 12.378], [5.501, 9.975, 11.681], [7.341, 9.453, 5.368], [5.58, 7.525, 23.57], [7.972, 9.274, 21.562], [2.772, 0.524, 23.517], [5.172, 7.258, 18.276], [5.251, 2.274, 21.759], [9.389, 0.521, 22.048], [5.579, 0.525, 23.57], [2.723, 9.275, 21.56], [2.408, 5.617, 19.516], [5.522, 7.252, 16.317], [1.338, 3.958, 19.218], [3.001, 5.556, 15.776], [6.514, 5.819, 14.978], [6.724, 9.274, 23.147], [3.566, 5.694, 17.822], [7.899, 2.123, 19.395], [4.138, 7.524, 22.043], [2.814, 7.662, 15.413], [2.77, 9.321, 19.418], [1.035, 5.73, 16.009], [3.442, 2.318, 17.923], [5.251, 5.774, 21.758], [2.722, 2.275, 21.561], [0.33, 0.521, 23.573], [2.722, 5.778, 21.561], [3.849, 4.082, 19.901], [8.02, 4.025, 23.522], [8.037, 5.921, 19.403], [1.475, 5.771, 23.148], [5.579, 4.025, 23.572], [0.0, 9.273, 21.76], [3.942, 0.543, 19.895], [6.725, 5.774, 23.148], [1.475, 2.272, 23.148], [8.811, 1.842, 14.793], [6.724, 2.273, 23.148], [0.33, 4.022, 23.576], [2.77, 4.024, 23.516], [9.238, 7.578, 19.928], [4.205, 9.166, 17.939], [7.972, 2.275, 21.564], [5.121, 0.792, 17.828], [8.713, 4.0, 19.82], [2.772, 7.525, 23.519], [9.388, 7.522, 22.048], [4.139, 4.025, 22.044], [5.084, 4.725, 15.978], [5.985, 2.566, 19.088], [6.352, 4.594, 13.476], [2.342, 2.195, 19.544], [-0.0, 5.772, 21.761], [6.242, 5.4, 18.531], [8.514, 1.926, 17.531], [1.604, 7.527, 19.08], [-0.001, 2.272, 21.763], [4.993, 3.878, 17.967], [5.681, 2.394, 16.674], [9.209, 5.955, 17.818], [0.332, 7.522, 23.573], [1.476, 9.271, 23.147], [9.388, 4.022, 22.049], [8.909, 9.534, 17.48], [8.021, 7.524, 23.522], [8.021, 0.523, 23.52], [8.314, 5.062, 15.202], [8.169, 9.358, 19.369], [4.139, 0.526, 22.045], [8.162, 0.449, 16.24], [5.25, 9.275, 21.757], [9.141, 0.556, 19.989], [7.972, 5.776, 21.563], [3.962, 7.431, 19.946], [8.569, 9.702, 14.383], [7.826, 6.069, 11.136], [4.299, 6.007, 11.268], [6.73, 0.18, 18.95], [1.92, 1.576, 16.23], [2.1, 4.793, 11.87], [4.755, 2.774, 14.644], [6.842, 7.776, 19.145], [3.756, 0.499, 15.971], [8.284, 3.551, 13.418], [4.616, 9.04, 15.29], [0.871, 7.793, 14.375], [9.923, 4.182, 16.677], [6.297, 10.367, 16.268], [1.58, 0.39, 18.96], [0.06, 7.684, 17.442], [10.095, 0.804, 13.212]]}, "notes_on_the_results": {"known_limit": "Where our DFT code holds a lanthanide's 4f shell in the core, it uses pslibrary's PAW files with an added f projector. That projector was set by agreement with VASP, so a repeat in VASP isn't wholly independent. "}, "run_times": ["melt and quench of 2 cells with the learned potential PET-MAD, 64 runs (161 atoms): 2,015 to 6,331 s each on 4 vCPUs (AMD EPYC, Intel Xeon).", "r²SCAN relaxation in our DFT code, 127 runs (161 atoms): 126 to 974 s each on 16 vCPUs (AMD EPYC, Intel Xeon).", "HSE06 single point in our DFT code, 4 runs (161 atoms): 677 to 1,255 s each on 16 vCPUs (AMD EPYC, Intel Xeon)."]}